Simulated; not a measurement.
{"formula": "RbBa2IrO4", "space_group": "I4/mmm", "property": "relaxed structure and formation energy", "method": {"name": "r²SCAN", "program": "dft", "known_error": "On oxides and halides in our tests, it missed measured formation enthalpies by 0.07 eV per atom and volumes by 1% on average. Its competing phases and elements may have used any of our builds. Put on one zero, their energies agreed within 0.13 meV per atom in nine of ten, but about one magnetic run in fifty ended in another state."}, "notes": ["A learned potential took the relaxation's first steps, and DFT finished it. No distortion of lower symmetry was looked for, except any that an order of spins or orbitals brings, so the crystal may be unstable against one.", "The values with spin–orbit coupling rest on a further run, with no atom moved and the spins started along c. All the others leave it out.", "The hull is built from a list of measured and predicted phases of these elements, in the same method. Most of those were relaxed by a learned potential and then loosely by DFT, which in a few left the potential's cell as it was.", "In our tests the cohesive energies of 22 transition metals missed by 0.4 eV per atom on average, and a compound carries its elements' errors in proportion.", "The formation energy is relative to bcc Rb, bcc Ba, fcc Ir and O₂ molecules.", "Our list of phases has no other structure of this formula, so none was compared.", "Its gap is called direct or indirect in the zone of the magnetic cell, which is twice as large as the crystal's primitive cell and folds its bands.", "The magnetic orders were compared without spin–orbit coupling, which is strong on Ir, and can change which is lowest.", "r²SCAN can choose the wrong magnetic order, or give one to a crystal that really has none."], "caution": "Some of these results are doubtful; see the notes after them.", "structure": {"cell": {"a": 6.422, "c": 7.168}, "sites": [["Rb", "2a", 0, 0, 0], ["Ba", "4d", 0, 0.5, 0.25], ["Ir", "2b", 0, 0, 0.5], ["O", "8h", 0.2844, 0.2844, 0]], "relaxed_in": "r²SCAN", "before_relaxation": {"source": "a calculated one from the Alexandria database", "space_group": "I4/mmm", "cell": {"a": 6.479, "c": 7.308}, "sites": [["Rb", "2a", 0, 0, 0], ["Ba", "4d", 0, 0.5, 0.25], ["Ir", "2b", 0, 0, 0.5], ["O", "8h", 0.2845, 0.2845, 0]]}}, "values": {"formation_energy_eV_per_atom": -1.972, "energy_above_hull_meV_per_atom": 44, "cohesive_energy_eV_per_atom": 4.89, "band_gap_eV": 0.64, "gap_is_direct": false, "least_direct_gap_eV": 0.7, "density_g_per_cm3": 6.92, "volume_Å3_per_atom": 18.47, "magnetic_order": "antiferromagnetic", "kind_of_order_is_decided_in_this_method": true, "net_moment_μB_per_formula_unit": 0.0, "formation_energy_with_spin_orbit_eV_per_atom": -1.978, "band_gap_with_spin_orbit_eV": 0.67, "dimensions_of_bonding": 3, "is_polar": false, "nearest_neighbours_Å": {"Ir–O": 1.96, "Rb–O": 2.58, "Ba–O": 2.91}, "neighbours": {"Rb": "4 O at 2.58 Å [RbO₄ square]", "Ba": "8 O at 2.91 Å [distorted BaO₈ cube]", "Ir": "4 O at 1.96 Å [IrO₄ square]", "O": "1 Ir at 1.96 Å, 1 Rb at 2.58 Å and 4 Ba at 2.91 Å"}, "shortest_distances_of_other_pairs_Å": {"Rb–Ir": 3.58, "Ba–Ba": 3.58, "Rb–Ba": 3.68, "Ba–Ir": 3.68}, "lowest_mixture_of_other_formulas": [{"formula": "Ba4IrO6", "space_group": "R-3c", "share_of_atoms": 0.688, "formation_energy_eV_per_atom": -2.383, "structure_is_from": "the Materials Project"}, {"formula": "Rb4IrO4", "space_group": "C2/m", "share_of_atoms": 0.281, "formation_energy_eV_per_atom": -1.343, "structure_is_by_analogy": true}, {"formula": "Ir", "share_of_atoms": 0.031}], "energy_above_that_mixture_meV_per_atom": 44}, "notes_on_the_results": {"notes": ["Through its 8 O, Ba shares faces with 2 Ba, edges with 4 Ba and 4 Ir, and corners with 8 Ba. Through its 4 O, Ir shares edges with 8 Ba. That count leaves out Rb.", "In its magnetic order, a distortion strains the crystal by up to 1.8% and shifts atoms by up to 0.03 Å, which is averaged out in the structure that is given. Before that averaging, Ir has 4 O (2 at 1.89 and 2 at 2.02 Å).", "Without a U, the gap in r²SCAN of a compound with moments on an open d shell can be several times too narrow."]}, "run_times": {"relaxation_and_ground_state": ["The learned potential PET-MAD, first guess at the structure, which DFT may not use (8 atoms): 13 s on 4 vCPUs (AMD EPYC).", "r²SCAN single point, 7 runs (spin-polarised): from 15 s (8 atoms, 4×4×4 k-mesh) to 69 s (16 atoms, 96 k-points, light settings) on 4 vCPUs (Intel Xeon), summing to 3.9 min.", "r²SCAN single point, 2 runs (32 atoms, spin-polarised, light settings): 21 s (4×4×4 k-mesh) and 25 s (64 k-points) on 16 vCPUs (Intel Xeon).", "r²SCAN relaxation (8 atoms, 256 k-points, spin-polarised, 6 steps): 35 s on 16 vCPUs (Intel Xeon).", "r²SCAN single point, 6 runs: from 11 s (8 atoms, 192 k-points, light settings) to 37 s (16 atoms, 96 k-points, spin-polarised, light settings) on 4 vCPUs (Intel Xeon), summing to 2.3 min.", "r²SCAN single point, 4 runs (16 atoms, spin-polarised): from 13 s (108 k-points, light settings) to 16 s (128 k-points) on 16 vCPUs (Intel Xeon), summing to 58 s.", "r²SCAN relaxation, 3 runs (spin-polarised): from 13 s (8 atoms, 5×5×5 k-mesh, 9 steps) to 19 s (16 atoms, 144 k-points, 7 steps) on 16 vCPUs (Intel Xeon), summing to 47 s.", "r²SCAN single point with band energies, 3 runs (16 atoms, 144 k-points, spin-polarised): from 16 s (bands at 21 k-points) to 28 s (bands at 96 k-points) on 16 vCPUs (Intel Xeon), summing to 64 s.", "r²SCAN single point with band energies (16 atoms, 48 k-points, bands at 12 k-points, spin-polarised): 45 s on 4 vCPUs (Intel Xeon).", "r²SCAN+SOC single point with band energies (16 atoms, 48 k-points, bands at 12 k-points): 37 s on 16 vCPUs (Intel Xeon).", "Together these used 1.8 vCPU-hours."]}}